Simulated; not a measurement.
{"formula": "Ca2Au7Ga2", "space_group": "C2/m", "property": "plasma frequency and Fermi velocity", "method": {"name": "r²SCAN", "program": "The DFT code and BoltzTraP2 26.3.1", "known_error": "In our tests on 28 metals, its plasma frequencies missed the measured ones by 13% in the median and were mostly too high, most of all in the magnets Fe and FeSn, at 1.7 and 2.6 times the measured."}, "notes": ["BoltzTraP2 interpolated the bands from 5670 irreducible k-points. The sums over the Fermi surface are at 300 K, without spin–orbit coupling. The plasma frequency is Drude's, unscreened. All electrons are taken to have one mean free path λ, which isn't calculated. Correlations that make electrons heavier are left out."], "values": {"plasma_frequency_eV": 5.17, "rms_fermi_velocity_1e5_m_per_s": 7.83, "resistivity_times_mean_free_path_1e-16_ohm_m2": 15.5, "lowest_plasma_frequency_eV": 3.7, "highest_plasma_frequency_eV": 5.97, "resistivity_times_mean_free_path_along_best_axis_1e-16_ohm_m2": 12.2, "resistivity_times_mean_free_path_along_worst_axis_1e-16_ohm_m2": 25.2}, "structure": {"cell": {"a": 10.272, "b": 9.157, "c": 5.378, "beta": 116.48}, "sites": [["Ca", "4g", 0, 0.2465, 0], ["Au", "2c", 0, 0, 0.5], ["Au", "4i", 0.2778, 0, 0.0085], ["Au", "8j", 0.1605, 0.2569, 0.6431], ["Ga", "4i", 0.2763, 0, 0.5152]], "relaxed_in": "r²SCAN", "starting_structure": "a calculated one from the Alexandria database"}, "ground_state": {"method": "r²SCAN", "program": "dft", "energy_above_hull_meV_per_atom": 75, "magnetic_order": "none"}, "notes_on_the_results": {"notes": ["The plasma frequency is 5.97 eV along b, 5.55 at 5° from c and 3.70 at 5° from the normal to the bc plane, with a root mean square of 5.17. On their own k-mesh, these sums have 0.34 states per eV and atom at the Fermi level.", "The resistivity times λ is 12.2 × 10⁻¹⁶ Ω m² along b, 13.8 at 8° from c and 25.2 at 8° from the normal to the bc plane, with a harmonic mean of 15.5."]}, "run_times": {"this_property": ["r²SCAN single point with band energies, 15 runs (11 atoms, 245 k-points): from 13 s (bands at 108 k-points) to 55 s (bands at 941 k-points) on 16 vCPUs, summing to 8.4 min.", "BoltzTraP2, band interpolation and Boltzmann transport, 4 runs (11 atoms, 5 bands): from 6 s (108 irreducible k-points) to 20 s (1,882 irreducible k-points) on 4 vCPUs (AMD EPYC), summing to 41 s.", "BoltzTraP2, band interpolation and Boltzmann transport (11 atoms, 5 bands, 5,670 irreducible k-points): 85 s on 32 vCPUs (AMD EPYC).", "Together these used 3.0 vCPU-hours."]}}